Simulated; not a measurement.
{"formula": "Y3Ni2Au", "space_group": "P4/mmm", "property": "orbital make-up of the electronic states", "method": {"name": "r²SCAN, with Löwdin's projections of the states", "program": "our DFT code", "known_error": "In our tests on 61 crystals, our DFT code and VASP agreed within 0.05 eV on a centre and 1 point on a share nine times in ten, but another choice of orbitals often changes a share by 10 to 60% of itself, and typically moves a centre by 0.1 eV, or by 0.3 for an early metal's d and 0.7 for a metal's p."}, "notes": ["Our DFT code projects the states on free atoms' orbitals, made orthogonal by Löwdin's method, and our own script averages over energy, so counts and shares are approximate.", "A shell's centre is the mean energy of the middle 80% of its filled states, over all its element's atoms, and its marks are the means around their 10% and 90% points. Its count includes its share of the bonds, so a formally empty shell has one too.", "Energies are from the Fermi level, and states are counted down to −12 eV, or −17 for Y 4d. A shell may have gaps between its marks, so its centre is a mean and needn't be a level. Weight in a distant band can pull a mark far out, and the centre too.", "Densities of states are of both spins, and are converged to about 5%, except beside narrow peaks and in dips. Those at the Fermi level are averaged over about 0.1 eV, so beside a steep edge they take in its tail.", "The rest of the states lies in shells that aren't named, such as most elements' outer s, or in no orbital, as between the atoms. Most metals' empty p shells aren't projected on, so their neighbours' counts and shares take in part of that weight.", "The d shell of Y is wide enough to take in part of the neighbours' states, so its weight in the filled states and at the Fermi level can be too high.", "These states are calculated without spin–orbit coupling, which would split Au 5d."], "structure": {"cell": {"a": 3.427, "c": 10.449}, "sites": [["Y", "1a", 0, 0, 0], ["Y", "2g", 0, 0, 0.3181], ["Ni", "2h", 0.5, 0.5, 0.1598], ["Au", "1d", 0.5, 0.5, 0.5]], "relaxed_in": "r²SCAN", "starting_structure": "a calculated one from the Alexandria database"}, "values": {"filled_shells": {"Y 4d": {"electrons_per_atom": 2.2, "centre_eV": -2.2, "lower_mark_eV": -4.7, "upper_mark_eV": -0.4}, "Ni 3d": {"electrons_per_atom": 8.9, "centre_eV": -1.79, "lower_mark_eV": -2.4, "upper_mark_eV": -1.1}, "Au 5d": {"electrons_per_atom": 9.6, "centre_eV": -5.17, "lower_mark_eV": -5.7, "upper_mark_eV": -4.1}}, "states_at_the_fermi_level_per_eV_per_atom": 0.67, "mean_states_per_eV_per_atom_in_ranges_from_the_fermi_level": {"−1.5 to 0 eV": 0.73, "−0.3 to 0 eV": 0.62, "0 to 0.3 eV": 0.72, "0 to 1.5 eV": 0.89}, "shares_at_the_fermi_level_percent": {"Y 4d": 47, "Ni 3d": 25, "Au 5d": 2, "the rest": 25}, "states_at_the_fermi_level_per_eV_per_atom_of_its_element": {"Y 4d": 0.64, "Ni 3d": 0.51, "Au 5d": 0.08}}, "ground_state": {"method": "r²SCAN", "program": "our DFT code", "energy_above_hull_meV_per_atom": 65, "magnetic_order": "none"}, "notes_on_the_results": {"notes": ["Within 1.5 eV of the Fermi level the density of states, per eV and atom and averaged over about 0.1 eV, is highest (2.52) at the lower end of that range. Within 1.5 eV of the Fermi level it is lowest (0.28) at the upper end of that range."]}, "run_times": {"this_property": ["Our DFT code, r²SCAN single point with density of states (6 atoms, 400 k-points, 2,527-point k-mesh for the density of states): 36 s on 4 vCPUs (AMD EPYC)."]}}